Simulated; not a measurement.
{"formula": "LiAc3Ti2O9", "space_group": "P-3m1", "property": "refractive index and optical absorption", "method": {"name": "r²SCAN by independent particles, moved to HSE06's gap, without excitons, local fields, phonons or spin–orbit coupling", "program": "dft", "known_error": "In our tests on 54 crystals with direct gaps over 1.2 eV, it missed the refractive index measured below the gap by 3% on average, while Abbe numbers were about a quarter too high, and absorption near the edge was often only half the measured."}, "notes": ["The onsets share the error of HSE06's gap. In our tests on 35 oxides of early transition metals to which it gave over 4 eV, HSE06's gap was always wider than the measured one, mostly an edge of absorption, by 1.0 eV on average.", "The remaining notes are on the crystal's structure and ground state.", "In a wide-gap oxide of Ti, V, Nb, Ta, Mo or W, the gap in r²SCAN is typically 0 to 15% below the measured edge of absorption, by our tests."], "caution": "Some of these results are doubtful; see the notes after them.", "structure": {"cell": {"a": 5.599, "c": 6.893}, "sites": [["Li", "1a", 0, 0, 0], ["Ac", "1b", 0, 0, 0.5], ["Ac", "2d", "1/3", "2/3", 0.159], ["Ti", "2d", "1/3", "2/3", 0.6773], ["O", "3f", 0.5, 0, 0.5], ["O", "6i", 0.1714, 0.8286, 0.8258]], "relaxed_in": "r²SCAN", "starting_structure": "a calculated one from the Alexandria database"}, "values": {"refractive_index_at_long_wavelengths": 2.16, "electronic_permittivity": 4.66, "refractive_index_at_589_nm": 2.21, "refractive_index_at_589_nm_by_polarisation": {"across c": 2.21, "along c": 2.2}, "birefringence_at_long_wavelengths": 0.016, "birefringence_at_589_nm": 0.018, "abbe_number": 33, "onset_of_direct_absorption_at_1_per_μm_eV": 4.64, "onset_above_band_gap_eV": 0.1, "onset_of_direct_absorption_at_10_per_μm_eV": 4.91, "direct_absorption_at_589_nm_per_μm": 0, "efficiency_of_an_ideal_solar_cell_0.5_μm_thick_by_direct_absorption_percent": 0.0}, "ground_state": {"method": "r²SCAN", "program": "dft", "energy_above_hull_meV_per_atom": 0, "magnetic_order": "none"}, "notes_on_the_results": {"notes": ["Every transition is moved up by 1.15 eV, which makes the least direct gap 4.54 eV, as in HSE06. That is also its band gap.", "The transition across r²SCAN's least direct gap, at Γ, is weak: its Kane energy 2|p|²/m is 0.16 eV, as a mean over polarisations (0.24 across c and 0.00 along c). That is summed over the 2 transitions within about 0.03 eV of the lowest. The first transition at that point whose mean Kane energy is 1 eV or more lies 0.11 eV higher.", "The polarisations' onsets lie close together: their spread, from where one reaches 1 per μm to where all do, is 0.01 eV.", "Up to 12 eV, the mean ε₂, smoothed by 0.1 eV, has 5 peaks, of which the lowest in energy and the most prominent are 2.0 at 5.3 eV, 6.2 at 6.4 eV, 6.9 at 9.2 eV and 6.8 at 10.6 eV.", "Spin–orbit coupling, which is left out, narrows the least direct gap by 0.10 eV, and may move the onsets by as much."]}, "run_times": {"this_property": ["HSE06 single point with band energies (15 atoms, 36 k-points, bands at 3 k-points): 15 s on 16 vCPUs (AMD EPYC).", "r²SCAN single point with independent-particle optics, 2 runs (15 atoms, 100 k-points): 28 s (1 k-point for the optics, 70 empty bands) and 25 min (89 empty bands, k·p interpolation between the k-points) on 4 vCPUs (Intel Xeon).", "Together these used 1.8 vCPU-hours."]}}